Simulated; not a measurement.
{"defect": "interstitial F", "place": "5.4 Å into the amorphous InGa₃Zn₂O₈ from interface 1, amorphous InGa₃Zn₂O₈ under amorphous HfO₂", "stack": "amorphous HfO₂ on amorphous InGa₃Zn₂O₈", "series": ["interstitial F in a stack of amorphous HfO₂ on amorphous InGa₃Zn₂O₈, by its depth at interface 1, amorphous InGa₃Zn₂O₈ under amorphous HfO₂"], "model": "The clean cell has 260 atoms and is 11.0 × 11.0 Å in the plane. It repeats 14 Å of amorphous InGa₃Zn₂O₈ and 12 Å of amorphous HfO₂, with no vacuum. The periodic stack has 14 Å of amorphous InGa₃Zn₂O₈ and 12 Å of amorphous HfO₂, with two abrupt interfaces and no hydrogen. Both glasses were melted and quenched together, with walls to keep their cations from mixing, on the learned potential NEP89, and then annealed on the learned potential PET-MAD, while a restraint kept the layers from polarising along the normal. This one was chosen from 8 that r²SCAN relaxed, by their energies, gaps, built-in fields and odd coordinations. It was quenched as InGaZnO₄, and Ga then replaced half of the In, evenly in depth and on the sites with fewer neighbours. r²SCAN aged it by keeping whichever of 601 local disturbances lowered it, and relaxed its atoms and its period at a fixed area. The glass rearranged on that replacement, with atoms moving by up to 2.3 Å, so a site may have other neighbours than in the InGaZnO₄ stack. It is one model of many possible local structures.", "method": "Plane-wave PAW DFT in our DFT code, with waves that fade out about a cutoff of 510 eV and end at 561, the one k-point (¼, ¼, ¼) and 0.01 eV of Gaussian smearing. The meta-GGA r²SCAN and the screened hybrid HSE06 each relaxed all the atoms, at a fixed lattice. The learned potential PET-MAD, which knows no charge, relaxed 74 starts near this site and proposed 26 forms. Rough neutral single points, and then the relaxed states' orbitals, suggested which charges could be stable with the Fermi level between about 0.0 and 3.1 eV on HSE06's scale below. No charge past ±4 was tried, nor past ±2 in a cell that differs from the clean one only by an O atom or an added H. r²SCAN relaxed the likeliest forms, and some that were built by rule, with the charge +1, 0 or −1. In each charge that it held, it also relaxed any new form among the lowest two that another learned potential found from those forms and 32 or more distortions. That search had two rounds, whose starts and forms are counted together, repeats included. The second had more and other distortions, and handed up to twice as many forms to r²SCAN. HSE06 relaxed the lowest of them and further starts, with the charge +1, 0 or −1. Each charge's lowest state was then solved again, in every functional, with a free spin and a search for lower electronic states. A charge counts only if it stays at the defect. Its periodic images are removed by this study's own solution of Komsa and Pasquarello's model, with a Gaussian charge and a fitted dipole between layers of calculated permittivity, lined up at the far atoms. As a check, HSE06 relaxed each state again in a cell of twice the area, without that search. A layer's band edges are calculated apart, in the same functional on a k-mesh, and lined up by the potential at its inner atoms. They are the bulk material's, and lack a thin layer's confinement, though a monolayer's are those of the lone sheet. A crystal's have r²SCAN's shift from spin–orbit coupling, which nothing else has, and a glass's lie in the tails of its bands. No energy has vibrations or temperature.", "known_errors": "Against 10 measured levels of dangling bonds at Si and SiC under SiO₂, HSE06 was 0.58 eV off on average (28% of the gap). That failed our check, as it did no better between like cases than predicting no change. On Si its +1/0 levels were on average 0.31 eV too low (28%), and its 0/−1 levels 0.13 eV too high (12%). On SiC those of a C adatom over a second-layer C, which may not be the measured centre, were 2.01 eV too high (62%). Against 46 measured levels of main-group defects in bulk crystals, placed in the middle of such stacks' channels, HSE06 gave a value for 43, and was 0.13 eV off on average (7% of the gap). That missed our marks, but beat predicting no change between like cases. Against 24 measured levels of transition metals placed likewise, HSE06 was 0.18 eV off on average (13% of the gap). That passed our check. Against 9 measured levels in insulators, which are less surely assigned, HSE06 gave a value for 7, and was 0.54 eV off on average (8% of the insulator's calculated gap), mostly too low. That missed our marks, but beat predicting no change between like cases. Against 36 measured valence offsets at insulators, HSE06 was 0.73 eV off on average (36% of their size), mostly too low. That missed our marks, but beat predicting no change between like cases. HSE06's isotropic hyperfine couplings were a median of 22% from 9 measured ones. That missed our marks, but beat predicting no change between like cases. A 4×4 k-mesh moved r²SCAN's formation energies of seven defects by up to 0.03 eV (about 1%) in a stack on Si that is 12 Å wide, and a Si vacancy's by 0.18 eV (about 5%) in one of 11 Å. The search for forms had one round unless the method says two, and it can miss a lower one, above all in a glass. After one round, a harder search put some charge over 0.1 eV lower in r²SCAN in 18 of 70 random defects, by 0.55 eV on average (19% of those formation energies) and up to 1.3. After two, a third round did so in 8 of 50 others, by 0.47 eV on average (23% of those formation energies) and up to 1.0. A state with fewer than two unpaired electrons had our DFT code's light search for lower electronic states, and its standard one lowered none of 180 such states. In 139 defects, VASP's r²SCAN levels on the same structures differed by 0.02 eV on average (0.8% of the first layer's HSE06 gap).", "notes": ["In HSE06 these atoms have left their sites in the clean stack, by up to 2.3 Å: in charge +1, O80. The energies and levels of such a charge include that rearrangement.", "In charge 0 the atoms ended in different forms in HSE06 and r²SCAN, so part of their difference is one of structure.", "In HSE06's charge +1 the stack's own anions have bonded to each other (O80–O249), which takes two holes. A level that makes such a bond may be the stack's own, and the search reaches it beside only some defects.", "In HSE06's charge +1 the added atom has pushed one of the stack's own over 2 Å away. The place given is the added atom's, and the trap may lie several Å from it.", "A level within about 1 eV of an edge of amorphous InGa₃Zn₂O₈ may be that of a carrier which the glass traps by itself, beside the defect.", "In HSE06 the valence band of amorphous HfO₂ reaches into the gap of amorphous InGa₃Zn₂O₈, to 0.40 eV, so a level or a Fermi level under that lies in that band."], "conventions": "Edges, levels and orbitals count from each functional's own valence edge of amorphous InGa₃Zn₂O₈, where that layer comes nearest to the defect. A formation energy has the Fermi level there, and exchanges atoms with F₂ molecules. Atoms keep their numbers in the clean stack. The near atoms' places count from the defect's centre, with z across the layers. Each is at its periodic image nearest that, so a bond may cross the cell's edge. An IAO charge is an atom's charge in our DFT code's intrinsic atomic orbitals. A distortion includes any shift of whole layers against each other, which so small a cell can exaggerate.", "band_edges_eV": {"HSE06": {"amorphous InGa₃Zn₂O₈": {"valence": 0.0, "conduction": 2.86}, "amorphous HfO₂": {"valence": 0.4, "conduction": 5.95}}, "HISS": {"amorphous InGa₃Zn₂O₈": {"valence": 0.0, "conduction": 3.81}, "amorphous HfO₂": {"valence": 0.43, "conduction": 6.79}}, "TASK": {"amorphous InGa₃Zn₂O₈": {"valence": 0.0, "conduction": 2.71}, "amorphous HfO₂": {"valence": 0.26, "conduction": 5.58}}, "r²SCAN": {"amorphous InGa₃Zn₂O₈": {"valence": 0.0, "conduction": 1.71}, "amorphous HfO₂": {"valence": 0.29, "conduction": 4.73}}}, "lowest held charges as the Fermi level rises through the gap of amorphous InGa₃Zn₂O₈": {"HSE06": ["+1", "−1"], "HISS": ["+1", "−1"], "TASK": ["+1", "−1"], "r²SCAN": ["+1", "−1"]}, "charge_transition_levels": [{"charges": "+1/0", "eV": {"HSE06": 2.63, "HISS": 3.17, "TASK": 1.55, "r²SCAN": 1.42}, "against amorphous InGa₃Zn₂O₈": {"in the gap": ["HSE06", "HISS", "TASK", "r²SCAN"]}, "in_HSE06": {"both_charges_can_be_the_lowest": false, "mass_weighted_distortion_angstrom_root_u": 20.4, "note": "The two charges differ in their bonds, so the distortion and any relaxation energy include that rebonding, which may have a barrier.", "from the edges of amorphous InGa₃Zn₂O₈, eV": {"over_valence": 2.63, "under_conduction": 0.23}, "from the edges of amorphous HfO₂, eV": {"over_valence": 2.23, "under_conduction": 3.33}, "eV in a cell of twice the area": 2.73}}, {"charges": "+1/−1", "eV": {"HSE06": 1.7, "HISS": 2.3, "TASK": 0.61, "r²SCAN": 0.72}, "against amorphous InGa₃Zn₂O₈": {"in the gap": ["HSE06", "HISS", "TASK", "r²SCAN"]}, "in_HSE06": {"both_charges_can_be_the_lowest": true, "mass_weighted_distortion_angstrom_root_u": 19.4, "note": "The two charges differ in their bonds, so the distortion and any relaxation energy include that rebonding, which may have a barrier.", "from the edges of amorphous InGa₃Zn₂O₈, eV": {"over_valence": 1.7, "under_conduction": 1.16}, "from the edges of amorphous HfO₂, eV": {"over_valence": 1.3, "under_conduction": 4.25}, "eV in a cell of twice the area": 1.73}}, {"charges": "0/−1", "eV": {"HSE06": 0.78, "HISS": 1.44, "TASK": -0.34, "r²SCAN": 0.01}, "against amorphous InGa₃Zn₂O₈": {"in the gap": ["HSE06", "HISS", "r²SCAN"], "under the valence edge": ["TASK"]}, "in_HSE06": {"both_charges_can_be_the_lowest": false, "mass_weighted_distortion_angstrom_root_u": 24.5, "note": "The two charges differ in their bonds, so the distortion and any relaxation energy include that rebonding, which may have a barrier.", "from the edges of amorphous InGa₃Zn₂O₈, eV": {"over_valence": 0.78, "under_conduction": 2.09}, "from the edges of amorphous HfO₂, eV": {"over_valence": 0.38, "under_conduction": 5.18}, "at the fixed atoms of charge 0": {"vertical_level_eV": 3.15, "relaxation_energy_eV": 2.37}, "eV in a cell of twice the area": 0.74}}], "U = E(q+1) + E(q−1) − 2E(q), in eV, by q": {"0": {"HSE06": -1.85, "HISS": -1.73, "TASK": -1.89, "r²SCAN": -1.41}}, "charge_states": [{"charge": "+1", "formation_energy_eV": {"HSE06": -3.07, "HISS": -3.85, "r²SCAN": -2.31}, "in_HSE06": {"net_spin_moment_mu_B": 0, "atoms": [{"atom": "F261", "bonds_angstrom": {"Ga3": 2.047}, "iao_charge": -0.61}, {"atom": "Ga3", "bonds_angstrom": {"O101": 1.855, "O95": 1.882, "O80": 1.943, "O105": 2.004, "F261": 2.047}, "iao_charge": 1.1, "iao_charge_in_the_clean_stack": 1.04}, {"atom": "O249", "bonds_angstrom": {"O80": 1.445, "Ga5": 1.985, "Ga2": 2.037, "Zn42": 2.272}, "bond_angles_degrees": [68.1, 83.9, 109.6, 111.3, 131.2, 136.1], "iao_charge": -0.43, "iao_charge_in_the_clean_stack": -0.88}, {"atom": "In28", "bonds_angstrom": {"O104": 2.022, "O63": 2.052, "O78": 2.08, "O132": 2.157}, "bond_angles_degrees": [90.9, 94.8, 95.4, 112.8, 124.0, 130.6], "iao_charge": 1.2, "iao_charge_in_the_clean_stack": 1.16}, {"atom": "O80", "bonds_angstrom": {"O249": 1.445, "Ga3": 1.943, "Zn48": 2.174, "Zn42": 2.19}, "bond_angles_degrees": [74.2, 105.2, 112.7, 113.1, 113.6, 131.9], "iao_charge": -0.56, "iao_charge_in_the_clean_stack": -1.04}, {"atom": "Zn59", "bonds_angstrom": {"O104": 1.905, "O209": 1.952, "O188": 1.978, "O121": 2.061}, "bond_angles_degrees": [86.2, 87.4, 94.3, 101.4, 116.2, 169.9], "iao_charge": 1.54, "iao_charge_in_the_clean_stack": 1.54}], "new_bonds_angstrom": {"Ga3–F261": 2.05, "Zn42–O80": 2.19, "O80–O249": 1.44}, "broken_bonds_angstrom": {"Ga3–O249": 2.83, "In28–O80": 3.8, "Zn59–O80": 4.72}, "largest_move_of_a_host_atom_angstrom": {"within 5 Å": 2.33, "beyond": 0.12}, "included_correction_for_periodic_images_eV": 0.07, "near_atoms_angstrom": {"Ga17": [0.31, -1.11, -1.2], "O65": [-1.39, -0.49, -0.89], "Zn59": [1.24, 0.82, 0.91], "O121": [1.35, -1.15, 0.3], "F261": [-0.46, 2.24, 0.77], "O104": [0.39, 0.19, 2.49], "Ga9": [-2.23, -1.1, 0.63], "O188": [1.94, 1.76, -0.68], "O236": [1.46, -0.26, -2.31], "O250": [-0.99, -2.27, 1.33], "Ga19": [0.42, -1.64, 2.47], "O132": [-2.47, 0.36, 1.69], "Zn45": [0.74, 2.27, -2.19], "O245": [-0.73, 1.41, -3.01], "O122": [0.14, -2.81, -1.95], "Ga14": [3.09, 0.58, -1.52], "In28": [-1.12, 1.43, 2.99], "O209": [2.8, 1.52, 1.85], "Zn48": [-2.89, 2.29, 0.83], "Ga3": [-0.07, 4.19, 0.28], "O101": [-0.2, 3.92, -1.55], "Ga5": [-1.61, -4.03, 1.21], "O95": [1.57, 4.12, 1.21], "O80": [-1.98, 4.25, 0.58], "O78": [-0.89, 3.47, 3.32], "O105": [0.05, -4.84, 0.62], "O63": [-1.64, 0.41, 4.69], "O249": [-2.35, 5.18, 1.63], "Ga2": [-2.64, 4.22, 3.4], "Zn42": [-3.56, -5.49, -0.27]}}, "change of HSE06's formation energy in a cell of twice the area, eV": -0.05, "higher_forms_without_the_electronic_search": {"r²SCAN": [{"eV_higher": 0.06, "net_spin_moment_mu_B": 0, "new_bonds_angstrom": {"Ga3–F261": 2.0, "In28–F261": 2.35, "Zn48–O235": 2.1, "Zn59–F261": 2.13, "O80–O249": 1.47}, "broken_bonds_angstrom": {"Ga3–O249": 2.89, "Ga8–O235": 3.1, "In28–O80": 3.62, "Zn42–O249": 2.31, "Zn48–O132": 2.81, "Zn59–O80": 4.63}}, {"eV_higher": 0.15, "net_spin_moment_mu_B": 0, "new_bonds_angstrom": {"Ga3–O78": 2.17, "Ga3–F261": 2.04, "In28–F261": 2.24, "Zn42–O80": 2.01, "O80–O101": 1.47}, "broken_bonds_angstrom": {"Ga3–O101": 2.86, "Ga8–O211": 2.63, "In28–O80": 4.46, "Zn42–O112": 3.1, "Zn48–O80": 3.15, "Zn59–O80": 4.31}}, {"eV_higher": 1.91, "net_spin_moment_mu_B": 0, "new_bonds_angstrom": {"O80–F261": 1.47}, "broken_bonds_angstrom": {"Zn59–O80": 2.94}}]}}, {"charge": "0", "formation_energy_eV": {"HSE06": -0.44, "HISS": -0.68, "r²SCAN": -0.88}, "in_HSE06": {"net_spin_moment_mu_B": 1, "atoms": [{"atom": "F261", "bonds_angstrom": {"Ga17": 1.856, "Zn59": 1.964}, "bond_angles_degrees": [141.2], "iao_charge": -0.58}, {"atom": "O121", "bonds_angstrom": {"Ga29": 1.934, "Zn47": 1.955}, "bond_angles_degrees": [96.9], "iao_charge": -0.55, "iao_charge_in_the_clean_stack": -0.87}, {"atom": "Ga17", "bonds_angstrom": {"O236": 1.834, "F261": 1.856, "O65": 1.893, "O122": 1.903, "O245": 2.017}, "iao_charge": 1.12, "iao_charge_in_the_clean_stack": 1.08}, {"atom": "Zn47", "bonds_angstrom": {"O68": 1.887, "O121": 1.955, "O105": 1.964, "O211": 2.107}, "bond_angles_degrees": [81.6, 99.6, 104.9, 106.2, 117.4, 133.6], "iao_charge": 1.55, "iao_charge_in_the_clean_stack": 1.54}, {"atom": "O122", "bonds_angstrom": {"Ga16": 1.896, "Ga40": 1.902, "Ga17": 1.903}, "bond_angles_degrees": [107.2, 115.4, 134.9], "iao_charge": -0.8, "iao_charge_in_the_clean_stack": -0.85}, {"atom": "Zn59", "bonds_angstrom": {"F261": 1.964, "O209": 1.971, "O104": 1.978, "O80": 2.035, "O188": 2.039}, "iao_charge": 1.55, "iao_charge_in_the_clean_stack": 1.54}], "new_bonds_angstrom": {"Ga17–O245": 2.02, "Ga17–F261": 1.86, "Zn47–O121": 1.96, "Zn59–F261": 1.96}, "broken_bonds_angstrom": {"Ga17–O121": 2.53, "Zn47–O122": 2.52, "Zn59–O121": 3.68}, "largest_move_of_a_host_atom_angstrom": {"within 5 Å": 1.15, "beyond": 0.36}, "hirshfeld_spins": {"O121": 0.81}, "hyperfine_couplings_MHz": [{"atom": "O121", "isotope": "O-17", "isotropic": -50.7, "principal_values": [-316.0, 81.3, 82.6]}, {"atom": "Ga29", "isotope": "Ga-69", "isotropic": -88.0, "principal_values": [-89.8, -87.9, -86.3]}, {"atom": "O236", "isotope": "O-17", "isotropic": -27.8, "principal_values": [-54.8, -14.4, -14.3]}, {"atom": "O251", "isotope": "O-17", "isotropic": -17.1, "principal_values": [-35.7, -7.9, -7.7]}], "localised_orbitals": [{"eV": 2.76, "spin": "down", "filling": 0.0, "share_on_the_near_atoms": 0.84, "largest_shares": {"O121": 0.74}}], "included_correction_for_periodic_images_eV": 0.0, "near_atoms_angstrom": {"F261": [0.0, 0.0, 0.0], "Ga17": [-0.11, -0.75, -1.69], "Zn59": [1.01, 1.34, 1.01], "O65": [-1.94, -0.85, -1.2], "Ga9": [-2.19, -1.12, 0.58], "O121": [1.5, -2.07, -0.26], "O104": [0.52, 0.25, 2.58], "O236": [1.66, -0.5, -2.11], "O80": [-0.66, 2.5, 0.96], "O250": [-0.93, -2.23, 1.35], "O188": [1.95, 1.87, -0.72], "O245": [-0.6, 0.92, -2.71], "O132": [-2.42, 0.31, 1.69], "Ga19": [0.42, -1.56, 2.52], "Zn45": [0.63, 2.38, -2.07], "Ga14": [3.06, 0.58, -1.41], "O122": [-0.11, -2.54, -2.35], "O209": [2.78, 1.62, 1.84], "Ga29": [3.24, -2.27, 0.58], "Zn47": [1.29, -3.94, -0.79], "Ga16": [-1.75, -3.47, -2.21], "O105": [0.16, -4.78, 0.59], "Ga40": [0.99, -3.52, -3.56], "O211": [3.17, -4.11, 0.14], "O68": [1.48, -4.86, -2.43]}}, "change of HSE06's formation energy in a cell of twice the area, eV": 0.05, "higher_forms_without_the_electronic_search": {"r²SCAN": [{"eV_higher": 0.11, "net_spin_moment_mu_B": 1, "new_bonds_angstrom": {"Ga17–O245": 2.03, "Ga17–F261": 1.86, "Zn47–O121": 1.93, "Zn59–F261": 1.96}, "broken_bonds_angstrom": {"Ga17–O121": 2.52, "Ga40–O123": 2.53, "Zn47–O122": 2.47, "Zn59–O121": 3.65}}, {"eV_higher": 0.19, "net_spin_moment_mu_B": 1, "new_bonds_angstrom": {"Ga17–F261": 2.11, "Zn59–F261": 2.03}, "broken_bonds_angstrom": {"Zn59–O80": 2.77}}]}}, {"charge": "−1", "formation_energy_eV": {"HSE06": 0.33, "HISS": 0.76, "r²SCAN": -0.87}, "in_HSE06": {"net_spin_moment_mu_B": 0, "atoms": [{"atom": "F261", "bonds_angstrom": {"Zn42": 1.985, "Zn48": 2.091}, "bond_angles_degrees": [104.9], "iao_charge": -0.71}], "new_bonds_angstrom": {"Ga30–O66": 2.04, "Zn42–F261": 1.99, "Zn48–F261": 2.09}, "largest_move_of_a_host_atom_angstrom": {"within 5 Å": 0.86, "beyond": 0.16}, "included_correction_for_periodic_images_eV": 0.05, "near_atoms_angstrom": {"Ga17": [0.31, -1.11, -1.14], "O65": [-1.42, -0.56, -0.81], "Zn59": [1.05, 1.03, 0.93], "O121": [1.35, -1.09, 0.35], "O104": [0.4, 0.21, 2.52], "Ga9": [-2.24, -1.17, 0.73], "O80": [-0.66, 2.4, 0.88], "O188": [1.85, 1.81, -0.67], "O236": [1.44, -0.24, -2.27], "O250": [-0.97, -2.35, 1.36], "Ga19": [0.43, -1.61, 2.44], "O132": [-2.45, 0.24, 1.81], "Zn45": [0.57, 2.31, -2.07], "O245": [-0.9, 1.35, -2.84], "O122": [0.14, -2.78, -1.94], "Ga14": [3.06, 0.63, -1.46], "Zn48": [-2.64, 2.29, 0.7], "F261": [-2.65, 3.67, -0.87], "Zn42": [-3.46, 5.32, -0.1]}}, "change of HSE06's formation energy in a cell of twice the area, eV": 0.02, "higher_forms_without_the_electronic_search": {"r²SCAN": [{"eV_higher": 0.44, "net_spin_moment_mu_B": 0, "new_bonds_angstrom": {"Ga17–F261": 1.94, "Zn59–F261": 2.03}}, {"eV_higher": 0.56, "net_spin_moment_mu_B": 0, "new_bonds_angstrom": {"Ga16–O65": 2.01, "Ga17–F261": 1.94, "In25–O69": 2.2, "Ga36–O102": 2.16, "Zn49–O215": 2.19, "Zn59–F261": 2.11}, "broken_bonds_angstrom": {"In25–O65": 3.67, "In25–O116": 3.19, "In38–O123": 2.73, "Zn49–O98": 3.01}}, {"eV_higher": 0.65, "net_spin_moment_mu_B": 0, "new_bonds_angstrom": {"Ga16–O65": 2.01, "Ga17–F261": 2.06, "In25–O69": 2.27, "In25–F261": 2.3}, "broken_bonds_angstrom": {"In25–O65": 3.67, "In25–O116": 3.26}}, {"eV_higher": 1.07, "net_spin_moment_mu_B": 0, "new_bonds_angstrom": {"Ga9–F261": 1.99, "Ga17–F261": 1.83, "In25–O69": 2.33, "Ga30–O65": 2.02, "Zn42–O66": 2.03, "Zn48–O65": 2.0, "O89–Hf174": 2.81}, "broken_bonds_angstrom": {"Ga17–O65": 4.33, "In25–O116": 3.49, "Ga40–O123": 2.52, "Zn42–O112": 2.89, "O109–Hf147": 2.98}}]}}], "agreement_of_the_functionals": {"formation_energies_of_one_sign": "2 of 3"}, "run_times": ["r²SCAN relaxation in our DFT code, 27 runs (260 to 261 atoms): 158 to 660 s each on 16 vCPUs (AMD EPYC, Intel Xeon).", "search of the defect's forms with the learned potential PET-MAD, 2 runs (261 atoms): 301 to 550 s each on 16 vCPUs (AMD EPYC).", "r²SCAN single point with a search for lower states in our DFT code, 4 runs (260 to 261 atoms): 178 to 319 s each on 32 vCPUs (AMD EPYC).", "r²SCAN rough single points on the proposed forms in our DFT code, 4 runs (261 atoms): 50 to 199 s each on 16 vCPUs (AMD EPYC).", "relaxations with a learned potential, and not DFT, 6 runs (261 atoms): 9 to 17 s each on one shared H100.", "HSE06 relaxation in our DFT code, 5 runs (260 to 261 atoms): 405 to 2,720 s each on 32 vCPUs (AMD EPYC).", "HSE06 single point with a search for lower states in our DFT code (260 atoms): 1,134 s on 32 vCPUs (AMD EPYC).", "HSE06 relaxation in our DFT code, 2 runs (261 to 520 atoms): 31 to 54 s each on one H200.", "HSE06 single point with a search for lower states in our DFT code, 2 runs (261 atoms): 62 to 67 s each on one H200.", "HSE06 single point with a search for lower states in our DFT code, 2 runs (261 atoms): 70 to 78 s each on one H100.", "HISS single point with a search for lower states in our DFT code, 3 runs (261 atoms): 84 to 115 s each on one H100.", "HISS single point with a search for lower states in our DFT code (260 atoms): 1,857 s on 32 vCPUs (Intel Xeon).", "TASK single point with a search for lower states in our DFT code, 3 runs (261 atoms): 21 to 23 s each on one H100.", "TASK single point with a search for lower states in our DFT code (260 atoms): 219 s on 32 vCPUs (AMD EPYC).", "HSE06 relaxation in our DFT code, 3 runs (521 atoms): 76 to 194 s each on one H100."]}